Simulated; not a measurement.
{"title": "On fluorinated bixbyite In₂O₃(111), with 3.4 F per nm², one In atom takes 2 CH₃COO in exchange for the surface's halide", "sort": "ligand exchange", "process": "A model of a step in thermal atomic layer etching. Materials and reagents are varied systematically, so this pair needn't be a known or workable etch.", "surface": "fluorinated bixbyite In₂O₃(111), with 3.4 F per nm². The reacting atom is one of the top In atoms, chosen for its bonds to F. It starts with 3 O and 3 F as neighbours, of which no F is terminal.", "notation": "Each energy is that of its equation's right side less the left, so it's negative where energy is released. What isn't in square brackets is a gas.", "series": [{"series": "On fluorides and fluorinated surfaces, a metal atom takes 2 CH₃COO in exchange for the surface's halide", "what_changes": "the surface", "here": "fluorinated bixbyite In₂O₃(111), with 3.4 F per nm²"}, {"series": "On fluorinated bixbyite In₂O₃(111), with 3.4 F per nm², one In atom takes 2 of an anionic ligand in exchange for the surface's halide", "what_changes": "the ligand", "here": "CH₃COO"}, {"series": "On fluorinated bixbyite In₂O₃(111), with 3.4 F per nm², one In atom takes one CH₃COO after another", "what_changes": "their number", "here": 2}], "method": {"slab": "The slab was cut from the bulk crystal, with 3 trilayers, of which the lowest is held. Some of the top layer's O were each exchanged for two F, at places that were sought with the learned potential PET-MAD and ranked in r²SCAN+rVV10. Its back has the same ending, which is held too. For this record DFT relaxed all but the 43 held atoms of the slab's 126 (In₄₈O₆₆F₁₂), in a periodic cell of 14.32 by 14.32 Å at 120° (1.78 nm²) that is 27.5 Å high.", "dft": "Plane-wave PAW DFT in our DFT code, with a cutoff of 570 eV (around which the plane waves fade out), a 2×2 mesh of k-points shifted from Γ by 0.5 and 0.5 of a step, Gaussian smearing of 0.02 eV and a dipole correction. Each gas is one molecule in a box, at the same cutoff. Structures were converged on r²SCAN+rVV10's own forces, to 0.03 eV/Å unless a doubt says otherwise, by our optimiser, in which a learned potential only chooses the next point. Each energy is then a single point with a search for lower electronic states, magnetic ones included. The values in HSE06-D3(BJ), rev-vdW-DF2, RPBE and ωB97M-V are such single points on r²SCAN+rVV10's structures, and not those methods' own minima or saddles. RPBE has no dispersion term, so can put a state that dispersion binds, as it does a large adsorbed molecule, far too high.", "search": "Each changed surface was searched with the potential PET-MAD-S 1.6, learned from r²SCAN without spin, with D3(BJ) added, in 144 to 576 relaxations from random starts, short hot dynamics, ligands placed anew and hops of anions. Only forms in which every ligand is whole and bonded to the reacting atom, and no other metal atom has moved by over 1.6 Å, were counted. Those counts include a deeper search, from new starts and with more moves of anions, for the surface with 2 CH₃COO on its In atom and 2 F fewer and the surface without its In atom and 3 F. The vacancy was also searched without the limit on moves, which gained 0.1 eV at most. Molecules' shapes and spins were searched with the learned potential OrbMol-v2. DFT relaxed the lowest one or few of each, and its own lowest is given. A lower form may exist."}, "known_errors": ["This sort missed our check against the temperatures at which chlorosilanes and TiCl₄ begin to etch fluoride powders, which tests only an order. Over 17 cases, the energy of an atom's whole removal from one flat face in r²SCAN+rVV10 put 28 of 38 like pairs (74%) in the measured order, where the mark was 75% and chance gives 50%. Those cases rest on seven slabs, and no other ligand or sort of surface was tested.", "A search with twice the effort and another seed led DFT to a form of one of the changed surfaces over 0.1 eV lower in 11 of 46 repeated cases (by up to 1.33 eV). Those repeats were made without any deeper search. On halides, slabs with 1.5 to 2.1 times the atoms changed 12 cases' energies by 0.076 eV on average (2.1% of their mean size), and by at most 0.22. VASP, on the same structures and where it found the same total moments, changed 26 cases' energies by 0.035 eV on average (1.3% of their mean size), and by at most 0.18. A finer k-mesh changed 24 cases' energies by 0.007 eV on average (0.2% of their mean size), and by at most 0.08.", "With two or more ligands on the atom, one search alone can miss a far lower form. ", "Molecules and crystals passed our check of the changes between like cases, against measured or tabulated enthalpies, which include the vibrations that these energies lack. r²SCAN+rVV10's mean errors, with their shares of the enthalpies' mean size, were 0.17 eV (5%) for 19 sublimations of halides, 0.10 eV (9%) for 13 gaseous dimers and adducts, 0.31 eV (33%) for 9 gas reactions that each exchange two to four F for Cl (half of it from InF₃ alone) and 0.33 eV (35%) for 4 reactions that form gaseous acetylacetonates. In the first two groups its values mostly lie above the enthalpies. On r²SCAN+rVV10's structures the four shares were 4, 8, 50 and 52% in HSE06-D3(BJ); 11, 10, 39 and 46% in rev-vdW-DF2; 43, 42, 41 and 53% in RPBE; 4, 5, 35 and 24% in ωB97M-V.", "Energies are electronic ones, extrapolated to no smearing, with no zero-point, thermal or entropy terms and no spin–orbit coupling. They hold for this slab and coverage, and the slab's size wasn't varied for this case.", "These are differences between minima. No barrier was calculated, nor any decomposition of the ligands, and each gas is the one written molecule, though some would condense or form larger ones."], "values": [{"quantity": "energy to take up the last ligand from its acid", "definition": "[the surface with 1 CH₃COO on its In atom and 1 F fewer] + CH₃COOH → [the surface with 2 CH₃COO on its In atom and 2 F fewer] + HF", "eV": {"r²SCAN+rVV10": -0.12, "HSE06-D3(BJ)": -0.18, "rev-vdW-DF2": 0.0, "RPBE": 0.6, "ωB97M-V": -0.19}, "agreement": "The 4 methods with dispersion span 0.19 eV, or 158% of r²SCAN+rVV10's value. RPBE, without dispersion, has the opposite sign to r²SCAN+rVV10."}, {"quantity": "energy for the atom to leave with its ligands", "definition": "[the surface with 2 CH₃COO on its In atom and 2 F fewer] → [the surface without its In atom and 3 F] + InF(CH₃COO)₂", "eV": {"r²SCAN+rVV10": 5.75, "HSE06-D3(BJ)": 5.48, "rev-vdW-DF2": 4.57, "RPBE": 2.11, "ωB97M-V": 5.97}, "agreement": "The 4 methods with dispersion agree on the sign, and span 1.40 eV, or 24% of r²SCAN+rVV10's value. RPBE, without dispersion, has the same sign as r²SCAN+rVV10."}, {"quantity": "energy for the atom to leave as its plain halide", "definition": "[the starting surface] → [the surface without its In atom and 3 F] + InF₃", "eV": {"r²SCAN+rVV10": 6.65, "HSE06-D3(BJ)": 6.17, "rev-vdW-DF2": 5.54, "RPBE": 3.88, "ωB97M-V": 6.68}, "agreement": "The 4 methods with dispersion agree on the sign, and span 1.14 eV, or 17% of r²SCAN+rVV10's value. RPBE, without dispersion, has the same sign as r²SCAN+rVV10."}, {"quantity": "energy of the whole removal from this site", "definition": "[the starting surface] + 2 CH₃COOH → [the surface without its In atom and 3 F] + InF(CH₃COO)₂ + 2 HF", "eV": {"r²SCAN+rVV10": 5.44, "HSE06-D3(BJ)": 5.04, "rev-vdW-DF2": 4.5, "RPBE": 3.12, "ωB97M-V": 5.52}, "agreement": "The 4 methods with dispersion agree on the sign, and span 1.02 eV, or 19% of r²SCAN+rVV10's value. RPBE, without dispersion, has the same sign as r²SCAN+rVV10."}], "notes": ["In the search for the surface with 1 CH₃COO on its In atom and 1 F fewer, the learned potential met a form 0.36 eV below its own lowest, in which a ligand was no longer bonded to the reacting atom, and which DFT didn't calculate. That form was passed over, so the state may be metastable.", "In the search for the surface with 2 CH₃COO on its In atom and 2 F fewer, the learned potential met a form 0.45 eV below its own lowest, in which a ligand was no longer bonded to the reacting atom, and which DFT didn't calculate. That form was passed over, so the state may be metastable."], "states": {"about": "All of these are r²SCAN+rVV10's, unless a key names another method. An atom's number is its place in the cell, and a bonded neighbour is any atom within about 1.3 times the sum of the covalent radii. A slab's gap and edges are those of the whole thin slab at its k-points, surface states and underside included, so they aren't the material's own. Those points omit Γ, so they can overstate even the slab's gap, and serve only to compare states. Where a molecule has no bound empty level, its LUMO is a state of its box. The dipole is the whole cell's, and is positive where its positive end is on top. Numbers differ from state to state. Positions are those of the reacting atom, its ligands and their bonded neighbours, or of the atoms around a vacancy, with the vacuum along +z.", "each": [{"state": "the starting surface", "formula": "In₄₈O₆₆F₁₂", "bonded_neighbours_Å": {"In102": "O85 2.11, O86 2.11, O84 2.11, F122 2.22, F123 2.22, F121 2.22"}, "bonds_that_tie_it_to_the_surface_Å": {"In102": [2.11, 2.11, 2.11, 2.22, 2.22, 2.22]}, "bader_charges_e": {"In102": 2.03}, "gap_eV": {"r²SCAN+rVV10": 1.99, "HSE06-D3(BJ)": 2.96}, "band_edges_from_the_vacuum_eV": {"r²SCAN+rVV10": {"highest_filled": -7.25, "lowest_empty": -5.26}, "HSE06-D3(BJ)": {"highest_filled": -7.94, "lowest_empty": -4.98}}, "dipole_e_Å": 0.04, "positions_Å": "O84 15.99 0.97 12.30; O85 14.33 -1.93 12.30; O86 12.65 0.96 12.30; In102 14.32 0.00 13.16; F121 14.38 1.89 14.32; F122 12.66 -0.89 14.32; F123 15.92 -0.99 14.32"}, {"state": "the surface with 1 CH₃COO on its In atom and 1 F fewer", "formula": "In₄₈C₂H₃O₆₈F₁₁", "other_starts_relaxed_by_dft_lie_higher_by_eV": [0.15, 0.15, 0.16], "bonded_neighbours_Å": {"In102": "O86 2.09, O85 2.11, O84 2.11, O126 2.24, F122 2.23, F121 2.25"}, "bonds_that_tie_it_to_the_surface_Å": {"In102": [2.09, 2.11, 2.11, 2.23, 2.25]}, "ligands'_bonds_to_metal_atoms_Å": ["CH₃COO: O126–In99 2.39, O126–In102 2.24, O129–In110 2.19"], "rise_from_its_starting_place_Å": -0.04, "bader_charges_e": {"In102": 2.0, "O126": -1.31, "O129": -1.22, "sum over the ligands": -0.67}, "gap_eV": {"r²SCAN+rVV10": 2.0, "HSE06-D3(BJ)": 2.97}, "dipole_e_Å": 0.43}, {"state": "the surface with 2 CH₃COO on its In atom and 2 F fewer", "formula": "In₄₈C₄H₆O₇₀F₁₀", "other_starts_relaxed_by_dft_lie_higher_by_eV": [0.0, 0.07, 0.12], "bonded_neighbours_Å": {"In102": "O85 2.09, O86 2.10, O84 2.11, O125 2.27, O132 2.28, F121 2.26"}, "bonds_that_tie_it_to_the_surface_Å": {"In102": [2.09, 2.1, 2.11, 2.26]}, "ligands'_bonds_to_metal_atoms_Å": ["CH₃COO: O125–In99 2.43, O125–In102 2.27, O128–In110 2.19", "CH₃COO: O132–In100 2.31, O132–In102 2.28, O135–In109 2.21"], "rise_from_its_starting_place_Å": -0.06, "bader_charges_e": {"In102": 1.99, "O125": -1.31, "O128": -1.22, "O132": -1.31, "O135": -1.22, "sum over the ligands": -1.37}, "gap_eV": {"r²SCAN+rVV10": 2.03, "HSE06-D3(BJ)": 3.0}, "band_edges_from_the_vacuum_eV": {"r²SCAN+rVV10": {"highest_filled": -6.55, "lowest_empty": -4.52}, "HSE06-D3(BJ)": {"highest_filled": -7.25, "lowest_empty": -4.25}}, "dipole_e_Å": 0.73, "positions_Å": "O84 15.96 1.05 12.32; O85 14.38 -1.92 12.36; O86 12.61 0.94 12.24; In99 17.84 -0.01 13.10; In100 12.56 3.06 13.06; In102 14.29 0.03 13.10; In109 16.30 2.99 13.53; In110 15.91 -3.20 13.54; F121 12.64 -0.94 14.31; O125 15.96 -0.35 14.59; C126 16.02 -1.12 15.64; C127 16.22 -0.46 16.96; O128 15.93 -2.35 15.55; H129 15.24 -0.13 17.32; H130 16.85 0.42 16.86; H131 16.62 -1.17 17.68; O132 13.77 1.74 14.52; C133 14.35 2.20 15.58; C134 13.53 2.22 16.84; O135 15.50 2.64 15.56; H136 14.14 2.50 17.69; H137 13.05 1.26 16.98; H138 12.73 2.95 16.69"}, {"state": "CH₃COOH", "formula": "C₂H₄O₂", "bonded_neighbours_Å": {"H1": "O2 0.97"}, "bader_charges_e": {"H1": 0.59, "O5": -1.23}}, {"state": "HF", "formula": "HF", "bonded_neighbours_Å": {"H1": "F2 0.92"}, "bader_charges_e": {"H1": 0.72, "F2": -0.72}}, {"state": "the surface without its In atom and 3 F", "formula": "In₄₇O₆₆F₉", "other_starts_relaxed_by_dft_lie_higher_by_eV": [0.38, 0.4, 0.47], "bonded_neighbours_Å": {"O86": "In110 2.06, In61 2.08, In100 2.13", "O85": "In109 2.06, In59 2.08, In101 2.13", "O84": "In108 2.06, In60 2.08, In99 2.13", "F120": "In110 2.12, In101 2.21", "F121": "In109 2.12, In99 2.21", "In110": "O86 2.06, O92 2.15, O89 2.15, O117 2.16, F120 2.12", "In109": "O85 2.06, O91 2.15, O88 2.15, O119 2.16, F121 2.12", "In108": "O84 2.06, O90 2.15, O87 2.15, O118 2.16, F122 2.12"}, "gap_eV": {"r²SCAN+rVV10": 1.71, "HSE06-D3(BJ)": 2.71}, "dipole_e_Å": 0.43, "positions_Å": "O84 16.06 0.93 12.23; O85 14.26 -1.97 12.23; O86 12.65 1.04 12.23; In108 16.14 2.71 13.27; In109 15.75 -2.93 13.27; In110 11.07 0.22 13.27; F120 12.13 -1.15 14.48; F121 16.41 -1.32 14.48"}, {"state": "InF(CH₃COO)₂", "formula": "InC₄H₆O₄F", "bonded_neighbours_Å": {"In1": "F2 1.94, O3 2.18, O6 2.18, O10 2.18, O13 2.18, C4 2.53, C11 2.53"}, "bader_charges_e": {"In1": 1.98, "F2": -0.72, "O3": -1.22, "O6": -1.22, "O10": -1.22, "O13": -1.22}, "homo_lumo_gap_eV": {"r²SCAN+rVV10": 5.42, "HSE06-D3(BJ)": 6.6}, "positions_Å": "In1 9.69 10.21 10.54; F2 10.31 11.46 11.89; O3 9.53 11.12 8.56; C4 10.60 10.54 8.20; C5 11.17 10.77 6.84; O6 11.20 9.78 9.02; H7 10.38 11.05 6.14; H8 11.88 11.59 6.91; H9 11.70 9.89 6.50; O10 9.31 8.21 11.33; C11 8.06 8.44 11.30; C12 7.10 7.41 11.79; O13 7.63 9.55 10.86; H14 6.13 7.53 11.32; H15 7.50 6.41 11.64; H16 6.97 7.56 12.87"}, {"state": "InF₃", "formula": "InF₃", "bonded_neighbours_Å": {"In1": "F4 1.92, F3 1.92, F2 1.92"}, "bader_charges_e": {"In1": 2.05, "F4": -0.68}}]}, "run_times": ["r²SCAN+rVV10 relaxation in our DFT code, with the learned potential PET-MAD choosing the steps, 17 runs (122 to 138 atoms): 87 to 730 s each on 16 vCPUs (AMD EPYC, Intel Xeon).", "r²SCAN+rVV10 single point in our DFT code, with a search for lower electronic states, 17 runs (122 to 138 atoms): 194 to 959 s each on 16 vCPUs (AMD EPYC, Intel Xeon, Intel Xeon 6975P-C).", "search for low forms with the learned potential PET-MAD and D3(BJ), 7 runs (122 to 138 atoms): 1,326 to 3,901 s each on 16 vCPUs (AMD EPYC, Intel Xeon).", "search for low forms with the learned potential PET-MAD and D3(BJ) (126 atoms): 1,986 s on 32 vCPUs (AMD EPYC).", "rev-vdW-DF2 single point in our DFT code, with a search for lower electronic states, 5 runs (122 to 138 atoms): 163 to 410 s each on 16 vCPUs (AMD EPYC, Intel Xeon, Intel Xeon 6975P-C).", "RPBE single point in our DFT code, with a search for lower electronic states, 5 runs (122 to 138 atoms): 143 to 304 s each on 16 vCPUs (AMD EPYC, Intel Xeon 6975P-C).", "HSE06-D3(BJ) single point in our DFT code, with a search for lower electronic states, 2 runs (122 to 126 atoms): 30 to 31 s each on one H200.", "ωB97M-V single point in our DFT code, with a search for lower electronic states, 2 runs (122 to 126 atoms): 99 to 112 s each on one H200.", "HSE06-D3(BJ) single point in our DFT code, with a search for lower electronic states, 3 runs (122 to 138 atoms): 34 to 44 s each on one H100.", "ωB97M-V single point in our DFT code, with a search for lower electronic states, 3 runs (122 to 138 atoms): 114 to 161 s each on one H100.", "search for a molecule's low forms with the learned potential OrbMol-v2, 4 runs (2 to 16 atoms): 14 to 35 s each on 8 vCPUs (AMD EPYC, Intel Xeon).", "r²SCAN+rVV10 relaxation of a molecule in our DFT code, with the learned potential OrbMol-v2 choosing the steps, 4 runs (2 to 16 atoms): 12 to 283 s each on 16 vCPUs (AMD EPYC, Intel Xeon).", "r²SCAN+rVV10 single point of a molecule in our DFT code, with a search for lower electronic states, 3 runs (2 to 8 atoms): 32 to 40 s each on 8 vCPUs (AMD EPYC).", "rev-vdW-DF2 single point of a molecule in our DFT code, with a search for lower electronic states, 3 runs (2 to 8 atoms): 18 to 25 s each on 8 vCPUs (AMD EPYC).", "RPBE single point of a molecule in our DFT code, with a search for lower electronic states, 3 runs (2 to 8 atoms): 9 to 12 s each on 8 vCPUs (AMD EPYC).", "HSE06-D3(BJ) single point of a molecule in our DFT code, with a search for lower electronic states, 3 runs (2 to 8 atoms): 19 to 28 s each on 8 vCPUs (AMD EPYC).", "ωB97M-V single point of a molecule in our DFT code, with a search for lower electronic states, 3 runs (2 to 8 atoms): 58 to 117 s each on 8 vCPUs (AMD EPYC).", "r²SCAN+rVV10 single point of a molecule in our DFT code, with a search for lower electronic states (16 atoms): 87 s on 16 vCPUs (Intel Xeon).", "rev-vdW-DF2 single point of a molecule in our DFT code, with a search for lower electronic states (16 atoms): 70 s on 16 vCPUs (Intel Xeon).", "RPBE single point of a molecule in our DFT code, with a search for lower electronic states (16 atoms): 43 s on 16 vCPUs (Intel Xeon).", "HSE06-D3(BJ) single point of a molecule in our DFT code, with a search for lower electronic states (16 atoms): 12 s on one H100.", "ωB97M-V single point of a molecule in our DFT code, with a search for lower electronic states (16 atoms): 23 s on one H100."]}